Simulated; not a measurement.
{"formula": "Sr3Ce2HfP6", "space_group": "C2/m", "property": "relaxed structure and formation energy", "method": {"name": "r²SCAN+rVV10", "program": "dft", "known_error": "On compounds with a large volume per atom in our tests, it missed measured formation enthalpies by 0.06 eV per atom and volumes by 1.7% on average. Its competing phases and elements may have used any of our builds. Put on one zero, their energies agreed within 0.13 meV per atom in nine of ten, but about one magnetic run in fifty ended in another state."}, "notes": ["A learned potential took the relaxation's first steps, and DFT finished it. No distortion of lower symmetry was looked for, except any that an order of spins or orbitals brings, so the crystal may be unstable against one.", "The values with spin–orbit coupling rest on a further run, with no atom moved. All the others leave it out.", "The hull is built from a list of measured and predicted phases of these elements, in the same method. Most of those were relaxed by a learned potential and then loosely by DFT, which in a few left the potential's cell as it was.", "In our tests the cohesive energies of 22 transition metals missed by 0.4 eV per atom on average, and a compound carries its elements' errors in proportion.", "A label such as Sr1 counts that element's sites, in the structure's order.", "Our list of phases has no other structure of this formula, so none was compared.", "r²SCAN leaves the 4f electron of trivalent Ce at the Fermi level, which can make an insulator a metal. A partly filled 4f shell has several states in r²SCAN, and a calculation can end in one that is up to 0.1 eV per atom above the lowest."], "caution": "Some of these results are doubtful; see the notes after them.", "structure": {"cell": {"a": 7.104, "b": 12.306, "c": 7.289, "beta": 109}, "sites": [["Sr", "2a", 0, 0, 0], ["Sr", "4g", 0, 0.3315, 0], ["Ce", "4h", 0, 0.1663, 0.5], ["Hf", "2d", 0, 0.5, 0.5], ["P", "4i", 0.2531, 0, 0.7149], ["P", "8j", 0.2309, 0.3405, 0.7144]], "relaxed_in": "r²SCAN+rVV10", "before_relaxation": {"source": "a calculated one from the Alexandria database", "space_group": "C2/m", "cell": {"a": 7.13, "b": 12.351, "c": 7.315, "beta": 109}, "sites": [["Sr", "2a", 0, 0, 0], ["Sr", "4g", 0, 0.3316, 0], ["Ce", "4h", 0, 0.1663, 0.5], ["Hf", "2d", 0, 0.5, 0.5], ["P", "4i", 0.253, 0, 0.7138], ["P", "8j", 0.2305, 0.3406, 0.7136]]}}, "values": {"formation_energy_eV_per_atom": -1.463, "energy_above_hull_meV_per_atom": 10, "cohesive_energy_eV_per_atom": 5.0, "band_gap_eV": 0.64, "gap_is_direct": false, "least_direct_gap_eV": 0.8, "density_g_per_cm3": 5.0, "volume_Å3_per_atom": 25.1, "magnetic_order": "none", "formation_energy_with_spin_orbit_eV_per_atom": -1.465, "band_gap_with_spin_orbit_eV": 0.62, "least_direct_gap_with_spin_orbit_eV": 0.72, "dimensions_of_bonding": 3, "is_polar": false, "nearest_neighbours_Å": {"Hf–P": 2.7, "Ce–P": 2.84, "Sr–P": 3.04}, "neighbours": {"Sr1": "6 P (4 at 3.04 and 2 at 3.16 Å) [SrP₆ octahedron, angles 80 to 100°]", "Sr2": "6 P (2 at 3.04, 2 at 3.05 and 2 at 3.14 Å) [SrP₆ octahedron, angles 80 to 98°]", "Ce": "6 P at 2.84 Å [CeP₆ octahedron, angles 82 to 95°]", "Hf": "6 P (4 at 2.70 and 2 at 2.71 Å) [HfP₆ octahedron, angles 87 to 93°]", "P1": "1 Hf at 2.71 Å, 2 Ce at 2.84 Å and 3 Sr (2 at 3.05 and 1 at 3.16 Å)", "P2": "1 Hf at 2.70 Å, 2 Ce at 2.84 Å and 3 Sr (2 at 3.04 and 1 at 3.14 Å)"}, "lowest_mixture_of_other_formulas": [{"formula": "SrCeP2", "space_group": "R-3m", "share_of_atoms": 0.667, "formation_energy_eV_per_atom": -1.504, "structure_is_from": "Alexandria"}, {"formula": "SrHfP2", "space_group": "R-3m", "share_of_atoms": 0.333, "formation_energy_eV_per_atom": -1.411, "structure_is_from": "Alexandria"}], "energy_above_that_mixture_meV_per_atom": 10}, "notes_on_the_results": {"notes": ["With a gap as narrow as this crystal's, r²SCAN+rVV10 can put the wrong valley lowest, as it does in Ge.", "Through its 6 P, each Sr shares edges with 6 Sr, 4 Ce and 2 Hf, and corners with 4 Ce and 2 Hf. Through its 6 P, Ce shares edges with 6 Sr, 3 Ce and 3 Hf, and corners with 6 Sr. Through its 6 P, Hf shares edges with 6 Sr and 6 Ce, and corners with 6 Sr.", "The formation energy is relative to fcc Sr (ferromagnetic in r²SCAN+rVV10, unlike the real metal; the moments lower that metal by about 8 meV per Sr atom), fcc Ce, hcp Hf and black P (measured enthalpies usually start from red P or else from white P, which lies higher).", "No moments survive from a start with parallel spins.", "The band gap is indirect, from Γ to the zone-boundary point k = (0, 1, 0). The least direct gap lies at Γ. Here k is in the reciprocal axes of the conventional cell.", "At its size, the gap in r²SCAN+rVV10 is typically 20 to 40% too narrow, by our tests, and can be under half the real one.", "Its Ce comes out tetravalent, with no moment, which is doubtful in a compound without N, O, F or Cl: in our tests Ce was trivalent in all 30 such compounds that had a gap and a measured structure, though most of their formulas ask for that. So the real crystal, if it exists, may have moments on Ce, and then a narrower gap or none, whatever the method's usual error."]}, "run_times": {"relaxation_and_ground_state": ["The learned potential PET-MAD, first guess at the structure, which DFT may not use (12 atoms): 13 s on 4 vCPUs (AMD EPYC).", "r²SCAN+rVV10 single point, 2 runs (12 atoms, 36 k-points): 13 s (spin-polarised) and 20 s on 4 vCPUs.", "r²SCAN+rVV10 single point, 2 runs (12 atoms): 6 s (192 k-points) and 12 s (135 k-points) on 16 vCPUs.", "r²SCAN+rVV10 relaxation (12 atoms, 4×4×4 k-mesh, 5 steps): 15 s on 16 vCPUs (Intel Xeon).", "r²SCAN+rVV10 single point with band energies, 2 runs (12 atoms, 100 k-points): 7 s (bands at 18 k-points) and 15 s (bands at 151 k-points) on 16 vCPUs (Intel Xeon).", "r²SCAN+rVV10+SOC single point with band energies (12 atoms, 36 k-points, bands at 11 k-points): 12 s on 16 vCPUs (Intel Xeon).", "Together these used 21 vCPU-minutes."]}}